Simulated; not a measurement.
{"material": "amorphous Si₃₅N₃₃H₂₁C₁₁ at 2.658 g/cm³", "nominal_atomic_percent": {"C": 11.0, "H": 21.0, "N": 33.0, "Si": 35.0}, "how_its_cells_were_made": "Learned potentials (NEPs) cooled 6 melts of about 118 atoms (starting temperature 4000 K) at 8.7 to 35 K/ps, at the stated density. Of several coolings of each, the amorphous one of lowest energy was annealed by the learned potential PET-MAD. The amorphous ones were 1 from NEP89 and 5 from the NEP fitted to PBEsol. VASP, in r²SCAN+rVV10 without spin, then relaxed each glass's atoms at 0 K. Springs hindered gas molecules from forming while it was hot. The density is an input. So fast a quench leaves far more dangling bonds than a real film has, and the composition may really crystallise or unmix.", "cells": 6, "density": {"method": "It's an input.", "g_per_cm3": 2.66}, "pressure": {"method": "The static pressure at that density, in r²SCAN+rVV10 by our DFT code.", "known_error": "It was within 1.5 GPa of VASP's in 19 films. It depends on the quench, and isn't a prediction of a deposited film's stress.", "gpa": -1.6}, "thermal_conductivity": {"method": "Calculated by the harmonic theory of Allen and Feldman, in r²SCAN+rVV10 without spin, by our plane-wave PAW DFT code. That relaxed each cell's atoms again at its volume, to 0.003 eV/Å, and found its force constants by perturbation theory, at 500 eV and the k-point (¼, ¼, ¼). They were interpolated to 4×4×4 wavevectors, with the long-ranged forces of the Born charges. A mode's diffusivity sums its couplings to the others by the heat flux, and we gave that sum's delta function a Gaussian's standard deviation of 1.8 to 1.9 meV, which is four spacings of the lower half of the modes. The modes have Bose–Einstein statistics, and the structure is frozen at every temperature. Anharmonicity, the long free paths of sound waves, any electrons' heat and a film's interfaces are left out.", "known_error": "It failed its check, and can read far too low. For 17 films of silicon nitride, silicon and carbon at room temperature, it gave a median 0.7 of the measured value, and 0.4 to 1.0 for eight in ten. It told them apart no better than one constant does. Hydrogenated silicon came out at a third of the measured value, and a bulk diamond-like carbon at under a tenth. Three carbon films read 0.8 to 1.5 at room temperature, and 0.4 to 0.9 at 100 K.", "numerical_tests": "In tests on ten networks' cells, more k-points moved the value at 300 K by 1% or less, and the Born charges' forces by up to 3%. Twice the atoms raised silicon's by 11%. VASP's force constants, with our own sum, agreed within about 1% in one cell.", "cautions": ["Some of these results are doubtful; see the notes after them."], "at_300_k_w_per_m_k": 1.15, "its_standard_error_over_the_cells": 0.02, "by_cell_at_300_k_w_per_m_k": {"1": 1.12, "2": 1.11, "3": 1.14, "4": 1.21, "5": 1.11, "6": 1.23}, "thermal_diffusivity_at_300_k_mm2_per_s": 0.558, "by_temperature_w_per_m_k": {"100 K": 0.444, "150 K": 0.702, "200 K": 0.898, "250 K": 1.04, "300 K": 1.15, "400 K": 1.3, "500 K": 1.39, "600 K": 1.45}, "notes_on_the_results": {"cautions": ["In every cell, halving or doubling the Gaussian changes the value at 100 K by 15 to 22%."]}}, "minimum_thermal_conductivity": {"method": "Cahill and Pohl's formula, for comparison, with the speeds of sound from Voigt's averages of VASP's r²SCAN+rVV10 elastic constants. For those a learned potential proposed how the ions follow a strain.", "known_error": "For 17 films, the value at 300 K was a median 0.75 of the measured one, and 0.55 to 1.5 for eight in ten. It told them apart no better than one constant does.", "longitudinal_and_transverse_speeds_km_per_s": [9.46, 5.61], "at_300_k_w_per_m_k": 1.6, "at_high_temperature_w_per_m_k": 2.5}, "thermodynamics": {"method": "Our harmonic sums over the same r²SCAN+rVV10 modes of our DFT code, at constant volume.", "known_error": "They weren't checked against measurements. They leave out anharmonicity, expansion, the glass transition and the configurational entropy.", "heat_capacity_j_per_g_k": {"100 K": 0.178, "150 K": 0.345, "200 K": 0.506, "250 K": 0.652, "300 K": 0.778, "400 K": 0.972, "500 K": 1.1, "600 K": 1.19}, "vibrational_entropy_at_300_k_j_per_k_and_mole_of_atoms": 8.98, "zero_point_energy_mev_per_atom": 144.0}, "vibrations": {"method": "Our sums over the same harmonic r²SCAN+rVV10 modes and Allen–Feldman diffusivities of our DFT code, with the cells pooled. A participation ratio is 1 where all atoms share a mode's energy equally.", "known_error": "They weren't checked against measurements. In four cells of various glasses, VASP's wavenumbers agreed within about 5 cm⁻¹ (root mean square). So small a cell describes the lowest band poorly, and overstates a localised mode's participation ratio.", "columns": ["per cent of the modes", "their mean diffusivity in mm²/s", "per cent of the conductivity at 300 K", "their mean participation ratio at Γ", "per cent of the infrared intensity at Γ, by the Born charges of every cell"], "by_wavenumber_per_cm": {"0 to 200": [6.5, 1.282, 29.0, 0.36, 0.6], "200 to 400": [22.3, 0.65, 44.0, 0.41, 3.3], "400 to 600": [17.4, 0.433, 17.6, 0.37, 9.0], "600 to 800": [17.2, 0.19, 5.1, 0.25, 32.1], "800 to 1000": [19.5, 0.205, 3.7, 0.22, 41.3], "1000 to 1200": [7.6, 0.117, 0.5, 0.08, 6.8], "1200 to 1400": [1.5, 0.008, 0.0, 0.03, 0.8], "1400 to 1600": [0.9, 0.003, 0.0, 0.03, 0.1], "1800 to 2000": [0.2, 0.021, 0.0, 0.01, 1.4], "2000 to 2200": [0.4, 0.001, 0.0, 0.01, 0.5], "2200 to 2400": [1.4, 0.002, 0.0, 0.01, 1.2], "2400 to 2600": [0.1, 0.0, 0.0, 0.01, 0.0], "2800 to 3000": [1.1, 0.001, 0.0, 0.01, 0.5], "3000 to 3200": [2.5, 0.001, 0.0, 0.02, 0.6], "3200 to 3400": [0.4, 0.001, 0.0, 0.01, 0.5], "3400 to 3600": [0.9, 0.0, 0.0, 0.01, 0.7]}}, "dielectric_response": {"method": "Perturbation theory in r²SCAN+rVV10 by our DFT code, on a shifted 2×2×2 mesh, with the ions' part from the harmonic modes at Γ. One soft mode can dominate that part in a cell, so these are medians over every cell.", "known_error": "These weren't checked against measurements, and defect levels in a quenched cell's gap can inflate them. In 16 cells the electronic constant was a median 7% above that of a method in VASP, and the static one 11%.", "electronic_dielectric_constant": 4.59, "static_dielectric_constant": 8.68, "mean_born_charges_e": {"C": -1.84, "H": -0.02, "N": -2.51, "Si": 2.96}}, "run_times": ["r²SCAN+rVV10 relaxation, perturbation theory with a field and Allen–Feldman sums in our DFT code, 6 runs (116 to 119 atoms): 657 to 829 s each on 16 vCPUs (AMD EPYC)."]}